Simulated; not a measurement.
{"series": "the step Si–Si + H₂ → Si–H + H–Si, at the O vacancy of amorphous SiO₂ in a stack of amorphous SiO₂ on amorphous InGaZnO₄, by its depth at interface 2, amorphous InGaZnO₄ over amorphous SiO₂", "what_changes": "its depth, and with it the local bonds and strain, which differ from site to site", "about": "These values are gathered from the members' own records, and the series may have further members that aren't given here. A pair of members is compared in the methods that have both. The methods disagree on it if two put it in opposite orders, each by more than any stated margin, and it's otherwise too close to tell if one is within that margin. Signs are counted likewise. A percentage is null where the mean size is within the margin. Agreement between methods doesn't show that they're right.", "quantities": [{"quantity": "the barrier from the start, in eV", "methods_and_checks": ["Plane-wave PAW DFT, with waves that fade out about a cutoff of 510 eV and end at 561, the one k-point (¼, ¼, ¼) and 0.01 eV of Gaussian smearing. A learned potential proposed each route, and r²SCAN and HSE06 each relaxed its ends and its elastic band, unless a member's note says otherwise. The other hybrids are single points on HSE06's path, and the other functionals on r²SCAN's. Each member has its own lowest route, so the partner atoms can differ, as well as what the series changes. A route has a start and an end. Each is this route's own local minimum, with the reactants or the products side by side, and their lowest form can lie well under it. A site alone was relaxed once from the clean stack's structure, with no search for lower forms. Against 10 measured activation energies of H₂'s reaction with dangling bonds and of the H's loss, with zero-point terms, HSE06 was 0.35 eV off on average (16% of their size). That missed our marks, but beat predicting no change between like cases. The others' mean misses were: HISS 0.36 eV (17%), r²SCAN 0.39 eV (18%). At the Si and Ge of a channel, its barriers counted from H₂ in the gas were on average 0.33 eV too low (21%), and its energies to free an H atom 0.48 eV too high (18%). Some of the measured barriers count from H₂ dissolved in the oxide, which could move that first error by 0.1 eV (6%) either way. Those are all in Si, SiGe, SiC or SiO₂, and no other material's, passivant's or step's energy was checked."], "members": [{"member": "at a depth of 1.3 Å (O99, which was bonded to four O)", "note": "The two paths differ in whether Zn51–O103 changes, so some of the functionals' spread may come from that.", "HSE06": 2.11, "HISS": 2.21, "r²SCAN": 2.06, "r²SCAN+rVV10": 2.06, "RPBE": 2.2}, {"member": "at a depth of 5.9 Å (O96, which was bonded to four O)", "note": "In HSE06 and r²SCAN an atom over 5 Å away moves by over 0.4 Å between the ends, so the energies may include a change in the stack itself.", "HSE06": 2.55, "HISS": 2.67, "r²SCAN": 2.49, "r²SCAN+rVV10": 2.48, "RPBE": 2.62}], "agreement": {"margin": 0.05, "all methods": {"on_each_member's_sign": {"agree": 2, "disagree": 0}, "on_each_pair's_order": {"agree": 1, "disagree": 0}}, "HISS against HSE06": {"on_each_member's_sign": {"agree": 2, "disagree": 0}, "on_each_pair's_order": {"agree": 1, "disagree": 0}, "mean_difference": 0.11, "mean_absolute_difference_as_percent_of_the_mean_size": 4.7, "mean_absolute_difference_in_changes_between_members_as_percent_of_their_mean_size": 4.5}, "r²SCAN against HSE06": {"on_each_member's_sign": {"agree": 2, "disagree": 0}, "on_each_pair's_order": {"agree": 1, "disagree": 0}, "mean_difference": -0.055, "mean_absolute_difference_as_percent_of_the_mean_size": 2.4, "mean_absolute_difference_in_changes_between_members_as_percent_of_their_mean_size": 2.3}, "r²SCAN+rVV10 against HSE06": {"on_each_member's_sign": {"agree": 2, "disagree": 0}, "on_each_pair's_order": {"agree": 1, "disagree": 0}, "mean_difference": -0.06, "mean_absolute_difference_as_percent_of_the_mean_size": 2.6, "mean_absolute_difference_in_changes_between_members_as_percent_of_their_mean_size": 4.5}, "RPBE against HSE06": {"on_each_member's_sign": {"agree": 2, "disagree": 0}, "on_each_pair's_order": {"agree": 1, "disagree": 0}, "mean_difference": 0.08, "mean_absolute_difference_as_percent_of_the_mean_size": 3.4, "mean_absolute_difference_in_changes_between_members_as_percent_of_their_mean_size": 4.5}}}, {"quantity": "the reverse barrier, in eV", "methods_and_checks": ["Plane-wave PAW DFT, with waves that fade out about a cutoff of 510 eV and end at 561, the one k-point (¼, ¼, ¼) and 0.01 eV of Gaussian smearing. A learned potential proposed each route, and r²SCAN and HSE06 each relaxed its ends and its elastic band, unless a member's note says otherwise. The other hybrids are single points on HSE06's path, and the other functionals on r²SCAN's. Each member has its own lowest route, so the partner atoms can differ, as well as what the series changes. A route has a start and an end. Each is this route's own local minimum, with the reactants or the products side by side, and their lowest form can lie well under it. A site alone was relaxed once from the clean stack's structure, with no search for lower forms. Against 10 measured activation energies of H₂'s reaction with dangling bonds and of the H's loss, with zero-point terms, HSE06 was 0.35 eV off on average (16% of their size). That missed our marks, but beat predicting no change between like cases. The others' mean misses were: HISS 0.36 eV (17%), r²SCAN 0.39 eV (18%). At the Si and Ge of a channel, its barriers counted from H₂ in the gas were on average 0.33 eV too low (21%), and its energies to free an H atom 0.48 eV too high (18%). Some of the measured barriers count from H₂ dissolved in the oxide, which could move that first error by 0.1 eV (6%) either way. Those are all in Si, SiGe, SiC or SiO₂, and no other material's, passivant's or step's energy was checked."], "members": [{"member": "at a depth of 1.3 Å (O99, which was bonded to four O)", "note": "The two paths differ in whether Zn51–O103 changes, so some of the functionals' spread may come from that.", "HSE06": 2.6, "HISS": 2.91, "r²SCAN": 2.52, "r²SCAN+rVV10": 2.51, "RPBE": 2.17}, {"member": "at a depth of 5.9 Å (O96, which was bonded to four O)", "note": "In HSE06 and r²SCAN an atom over 5 Å away moves by over 0.4 Å between the ends, so the energies may include a change in the stack itself.", "HSE06": 2.05, "HISS": 2.27, "r²SCAN": 2.03, "r²SCAN+rVV10": 2.04, "RPBE": 1.8}], "agreement": {"margin": 0.05, "all methods": {"on_each_member's_sign": {"agree": 2, "disagree": 0}, "on_each_pair's_order": {"agree": 1, "disagree": 0}}, "HISS against HSE06": {"on_each_member's_sign": {"agree": 2, "disagree": 0}, "on_each_pair's_order": {"agree": 1, "disagree": 0}, "mean_difference": 0.265, "mean_absolute_difference_as_percent_of_the_mean_size": 11.4, "mean_absolute_difference_in_changes_between_members_as_percent_of_their_mean_size": 16.4}, "r²SCAN against HSE06": {"on_each_member's_sign": {"agree": 2, "disagree": 0}, "on_each_pair's_order": {"agree": 1, "disagree": 0}, "mean_difference": -0.05, "mean_absolute_difference_as_percent_of_the_mean_size": 2.2, "mean_absolute_difference_in_changes_between_members_as_percent_of_their_mean_size": 10.9}, "r²SCAN+rVV10 against HSE06": {"on_each_member's_sign": {"agree": 2, "disagree": 0}, "on_each_pair's_order": {"agree": 1, "disagree": 0}, "mean_difference": -0.05, "mean_absolute_difference_as_percent_of_the_mean_size": 2.2, "mean_absolute_difference_in_changes_between_members_as_percent_of_their_mean_size": 14.5}, "RPBE against HSE06": {"on_each_member's_sign": {"agree": 2, "disagree": 0}, "on_each_pair's_order": {"agree": 1, "disagree": 0}, "mean_difference": -0.34, "mean_absolute_difference_as_percent_of_the_mean_size": 14.6, "mean_absolute_difference_in_changes_between_members_as_percent_of_their_mean_size": 32.7}}}, {"quantity": "the reaction energy, in eV", "methods_and_checks": ["Plane-wave PAW DFT, with waves that fade out about a cutoff of 510 eV and end at 561, the one k-point (¼, ¼, ¼) and 0.01 eV of Gaussian smearing. A learned potential proposed each route, and r²SCAN and HSE06 each relaxed its ends and its elastic band, unless a member's note says otherwise. The other hybrids are single points on HSE06's path, and the other functionals on r²SCAN's. Each member has its own lowest route, so the partner atoms can differ, as well as what the series changes. A route has a start and an end. Each is this route's own local minimum, with the reactants or the products side by side, and their lowest form can lie well under it. A site alone was relaxed once from the clean stack's structure, with no search for lower forms. Against 10 measured activation energies of H₂'s reaction with dangling bonds and of the H's loss, with zero-point terms, HSE06 was 0.35 eV off on average (16% of their size). That missed our marks, but beat predicting no change between like cases. The others' mean misses were: HISS 0.36 eV (17%), r²SCAN 0.39 eV (18%). At the Si and Ge of a channel, its barriers counted from H₂ in the gas were on average 0.33 eV too low (21%), and its energies to free an H atom 0.48 eV too high (18%). Some of the measured barriers count from H₂ dissolved in the oxide, which could move that first error by 0.1 eV (6%) either way. Those are all in Si, SiGe, SiC or SiO₂, and no other material's, passivant's or step's energy was checked."], "members": [{"member": "at a depth of 1.3 Å (O99, which was bonded to four O)", "note": "The two paths differ in whether Zn51–O103 changes, so some of the functionals' spread may come from that.", "HSE06": -0.49, "HISS": -0.7, "r²SCAN": -0.46, "r²SCAN+rVV10": -0.45, "RPBE": 0.03}, {"member": "at a depth of 5.9 Å (O96, which was bonded to four O)", "note": "In HSE06 and r²SCAN an atom over 5 Å away moves by over 0.4 Å between the ends, so the energies may include a change in the stack itself.", "HSE06": 0.5, "HISS": 0.4, "r²SCAN": 0.46, "r²SCAN+rVV10": 0.44, "RPBE": 0.82}], "agreement": {"margin": 0.05, "all methods": {"on_each_member's_sign": {"agree": 1, "disagree": 0, "too_close_to_tell": 1}, "on_each_pair's_order": {"agree": 1, "disagree": 0}}, "HISS against HSE06": {"on_each_member's_sign": {"agree": 2, "disagree": 0}, "on_each_pair's_order": {"agree": 1, "disagree": 0}, "mean_difference": -0.155, "mean_absolute_difference_as_percent_of_the_mean_size": 31.3, "mean_absolute_difference_in_changes_between_members_as_percent_of_their_mean_size": 11.1}, "r²SCAN against HSE06": {"on_each_member's_sign": {"agree": 2, "disagree": 0}, "on_each_pair's_order": {"agree": 1, "disagree": 0}, "mean_difference": -0.005, "mean_absolute_difference_as_percent_of_the_mean_size": 7.1, "mean_absolute_difference_in_changes_between_members_as_percent_of_their_mean_size": 7.1}, "r²SCAN+rVV10 against HSE06": {"on_each_member's_sign": {"agree": 2, "disagree": 0}, "on_each_pair's_order": {"agree": 1, "disagree": 0}, "mean_difference": -0.01, "mean_absolute_difference_as_percent_of_the_mean_size": 10.1, "mean_absolute_difference_in_changes_between_members_as_percent_of_their_mean_size": 10.1}, "RPBE against HSE06": {"on_each_member's_sign": {"agree": 1, "disagree": 0, "too_close_to_tell": 1}, "on_each_pair's_order": {"agree": 1, "disagree": 0}, "mean_difference": 0.42, "mean_absolute_difference_as_percent_of_the_mean_size": 84.8, "mean_absolute_difference_in_changes_between_members_as_percent_of_their_mean_size": 20.2}}}]}